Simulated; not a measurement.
{"formula": "BaRuPF", "space_group": "P4/nmm", "property": "band gap", "method": {"name": "HSE06, without phonons or spin–orbit coupling", "program": "dft", "known_error": "In our tests HSE06 closed several narrow gaps, of up to 0.3 eV, and an optical one of 0.75 eV. A zero can also be false where the real crystal has a lower symmetry."}, "notes": ["The calculation keeps the crystal's symmetry, so it could miss a gap that needs orbitals or charges to order, or atoms to pair."], "values": {"band_gap_eV": 0.0}, "structure": {"origin_choice": 2, "cell": {"a": 4.081, "c": 9.38}, "sites": [["Ba", "2c", 0.25, 0.25, 0.3267], ["Ru", "2a", 0.75, 0.25, 0], ["P", "2c", 0.25, 0.25, 0.8789], ["F", "2b", 0.75, 0.25, 0.5]], "relaxed_in": "r²SCAN", "starting_structure": "a calculated one from the Alexandria database"}, "ground_state": {"method": "r²SCAN", "program": "dft", "energy_above_hull_meV_per_atom": 10, "band_gap_eV": 0.0, "magnetic_order": "none"}, "run_times": {"this_property": ["HSE06 single point with band energies (8 atoms, 147 k-points, bands at 3 k-points): 17 s on 16 vCPUs (AMD EPYC).", "HSE06 single point (8 atoms, 147 k-points): 15 s on 16 vCPUs (AMD EPYC).", "Together these used 8.5 vCPU-minutes."]}}